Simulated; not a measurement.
{"formula": "ScAgAl2", "space_group": "Pnma", "property": "plasma frequency and Fermi velocity", "method": {"name": "r²SCAN", "program": "The DFT code and BoltzTraP2 26.3.1", "known_error": "In our tests on 28 metals, its plasma frequencies missed the measured ones by 13% in the median and were mostly too high, most of all in the magnets Fe and FeSn, at 1.7 and 2.6 times the measured."}, "notes": ["BoltzTraP2 interpolated the bands from 5852 irreducible k-points. The sums over the Fermi surface are at 300 K, without spin–orbit coupling. The plasma frequency is Drude's, unscreened. All electrons are taken to have one mean free path λ, which isn't calculated. Correlations that make electrons heavier are left out."], "caution": "Some of these results are doubtful; see the notes after them.", "values": {"plasma_frequency_eV": 1.32, "rms_fermi_velocity_1e5_m_per_s": 3.26, "resistivity_times_mean_free_path_1e-16_ohm_m2": 99.6, "lowest_plasma_frequency_eV": 1.13, "highest_plasma_frequency_eV": 1.56, "resistivity_times_mean_free_path_along_best_axis_1e-16_ohm_m2": 73.6, "resistivity_times_mean_free_path_along_worst_axis_1e-16_ohm_m2": 124}, "structure": {"cell": {"a": 6.662, "b": 4.278, "c": 10.069}, "sites": [["Sc", "4c", 0.2247, 0.25, 0.1766], ["Ag", "4c", 0.4476, 0.25, 0.9072], ["Al", "4c", 0.071, 0.25, 0.8361], ["Al", "4c", 0.299, 0.25, 0.4657]], "relaxed_in": "r²SCAN", "starting_structure": "a calculated one from the Alexandria database"}, "ground_state": {"method": "r²SCAN", "program": "dft", "energy_above_hull_meV_per_atom": 20, "magnetic_order": "none"}, "notes_on_the_results": {"notes": ["The plasma frequency is 1.56 eV along b, 1.25 along a and 1.13 along c, with a root mean square of 1.32. On their own k-mesh, these sums have 0.11 states per eV and atom at the Fermi level.", "The resistivity times λ is 73.6 × 10⁻¹⁶ Ω m² along b, 118 along a and 124 along c, with a harmonic mean of 99.6.", "In this method it has few carriers, whose number rests on a slight overlap of the bands, so these figures are only rough."]}, "run_times": {"this_property": ["r²SCAN single point with band energies, 16 runs (16 atoms, 168 k-points): from 12 s (bands at 64 k-points) to 44 s (bands at 865 k-points) on 16 vCPUs (AMD EPYC), summing to 7.4 min.", "BoltzTraP2, band interpolation and Boltzmann transport, 5 runs (16 atoms, 8 bands): from 2 s (64 irreducible k-points) to 27 s (2,170 irreducible k-points) on 4 vCPUs (AMD EPYC), summing to 40 s.", "BoltzTraP2, band interpolation and Boltzmann transport (16 atoms, 8 bands, 5,852 irreducible k-points): 1.7 min on 32 vCPUs (AMD EPYC).", "Together these used 2.9 vCPU-hours."]}}